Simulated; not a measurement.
{"formula": "MgTa2Ir3Sb3", "space_group": "Cc", "property": "point defect", "of": {"defect": "Se on Sb's site", "site": ["Sb", "4a", 0.2662, 0.4198, 0.7488]}, "method": {"name": "HSE06 supercell at one k-point, with the atoms held where r²SCAN left them after a search in PBEsol, and corrected for its size", "program": "VASP 6.6.1, with our DFT code for the band gap and the permittivities, and pydefect 0.10.1 for the correction"}, "notes": ["Charges from +1 to −1 were calculated, in a supercell of 54 atoms whose images lie 9.8 Å apart. There, at one mean-value k-point, away from Γ, VASP relaxed twelve defect structures with PBEsol, and then, with r²SCAN, the best at each charge that the defect held. A relaxation stops, often at its first step in the second functional, once it is predicted to gain under 4 meV more in the first or 8 meV in the second, and that gain is counted. One that runs out of steps may have up to 50 meV left. The size correction (after Kumagai and Oba) uses a static permittivity of 22 to 23 by axis. Of three sites it is on the one that is lowest at a charge of +1, by 0.02 and 0.07 eV in PBEsol. Its other charges were started only there, and on another site its levels may differ.", "Only the nearest neighbours are listed, so longer bonds may be left out."], "caution": "Some of these results are doubtful; see the notes after them.", "structure": {"cell": {"a": 7.608, "b": 13.17, "c": 7.614, "beta": 109.51}, "sites": [["Mg", "4a", 0, 0.0856, 0], ["Ta", "4a", 0.0027, 0.2517, 0.5052], ["Ta", "4a", 0.0048, 0.4168, 0.0051], ["Ir", "4a", 0.3644, 0.4065, 0.1145], ["Ir", "4a", 0.3721, 0.2402, 0.6373], ["Ir", "4a", 0.3969, 0.0833, 0.1368], ["Sb", "4a", 0.2417, 0.0774, 0.7565], ["Sb", "4a", 0.2508, 0.2468, 0.2578], ["Sb", "4a", 0.2662, 0.4198, 0.7488]], "relaxed_in": "r²SCAN", "starting_structure": "a calculated one from the Open Quantum Materials Database"}, "values": {"host_band_gap_eV": 1.52, "stable_charges": [1, 0], "transition_levels": [{"charges": "+1/0", "above_valence_band_eV": null, "below_conduction_band_eV": null}]}, "ground_state": {"method": "r²SCAN", "program": "our DFT code", "energy_above_hull_meV_per_atom": 0, "magnetic_order": "none"}, "notes_on_the_results": {"notes": ["VASP then ran HSE06 on three of the defect's structures and on the perfect cell, with the atoms held. Those are the states that were stable in r²SCAN or might become so, and the hybrid hasn't tested any other charge. The valence-band top is the perfect cell's highest level, moved by r²SCAN's step from its k-point to the true top, and the gap of 1.5 eV is HSE06's by our DFT code. These values leave out spin–orbit coupling, which narrows the ground state's gap by 0.10 eV.", "A carrier is widely spread in the hybrid. In so small a cell its exchange with itself and the size correction then make its level too deep, so that isn't settled.", "A charge of −1 isn't counted, since its last carriers are probably the band's own, which only so small a cell holds near the defect.", "As the Fermi level rises through the gap, the defect's charge seems to go from +1 to 0, then −1. (+1/0) isn't settled, and came out 1.04 eV above the valence-band top and 0.48 eV below the conduction-band bottom. (0/−1) isn't settled, and came out 1.30 eV above the valence-band top and 0.22 eV below the conduction-band bottom.", "Counting from the valence-band top, the study from r²SCAN's energies, in the same gap, has (+1/0) at 1.22 eV.", "At a charge of +1, it has 4 Ir at 2.57 to 2.70 Å, 2 Mg at 3.00 to 3.06 Å and 3 Ta at 3.09 to 3.15 Å, where Sb had 4 Ir at 2.64 to 2.72 Å, 2 Mg at 3.00 to 3.05 Å and 3 Ta at 3.09 to 3.14 Å. At a charge of 0, with one unpaired electron and 62% of the atoms' spin on five Ta and one Se, it has 4 Ir at 2.58 to 2.72 Å, 2 Mg at 2.97 to 3.02 Å and 3 Ta at 3.09 to 3.16 Å, where Sb had 4 Ir at 2.64 to 2.72 Å, 2 Mg at 3.00 to 3.05 Å and 3 Ta at 3.09 to 3.14 Å. At a charge of −1, it has 4 Ir at 2.57 to 2.75 Å, 2 Mg at 2.95 to 3.00 Å and 3 Ta at 3.08 to 3.18 Å, where Sb had 4 Ir at 2.64 to 2.72 Å, 2 Mg at 3.00 to 3.05 Å and 3 Ta at 3.09 to 3.14 Å.", "At a charge of −1 a carrier has a wide orbital, which in so small a cell gains up to 0.12 eV too much by exchange with itself, so it may be bound that much less.", "This method has missed carriers that trap themselves on low-spin Co in its oxides, so it may miss one on Ir here, and a level near a band edge may in truth be deeper. At a charge of −1 the extra electrons spread widely from each of the search's usual starting structures that settled in PBEsol, whose conduction band lies too low. So four distorted starting structures were relaxed again at a k-point where that band lies 0.12 eV higher. None gave a settled structure with those electrons localised in the gap. A DX centre isn't ruled out.", "The remaining notes are on the crystal's structure and ground state.", "Without spin–orbit coupling, a narrow gap in r²SCAN of a compound of Sb, Te, Hg or Tl can be too wide as well as too narrow."], "on_the_method": {"known_error": "Twenty donors' levels were 0.13 eV from measured ones on average, but the eight deeper than 0.1 eV were 0.3 off and the worst 1.2."}}, "run_times": {"this_property": ["Our DFT code, r²SCAN single point (18 atoms, 3×3×3 k-mesh): 22 s on 4 vCPUs (Intel Xeon).", "Our DFT code, HSE06 single point with band energies (18 atoms, 36 k-points, bands at 2 k-points): 4.2 min on 16 vCPUs (Intel Xeon).", "Our DFT code, r²SCAN single point with band energies (18 atoms, 63 k-points, bands at 4 k-points): 38 s on 4 vCPUs (Intel Xeon).", "Our DFT code, r²SCAN DFPT Γ-point phonons, permittivity and Born charges with their ground state (18 atoms, 4×4×4 k-mesh, further k-points of its own for the field's response): 5.5 min on 16 vCPUs (Intel Xeon).", "pydefect, finite-size charge corrections, 14 runs: 2 to 4 s each on 4 vCPUs, summing to 38 s.", "Its runs, timed or not, include those on the perfect crystal, and the semilocal search for the defect's structures."]}}